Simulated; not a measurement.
{"formula": "Ag3Au", "space_group": "I4/mmm", "property": "relaxed structure and formation energy", "method": {"name": "r²SCAN", "program": "dft", "known_error": "On alloys and other crystals with few anions or none in our tests, it missed measured formation enthalpies by 0.05 eV per atom and volumes by 1.5% on average. Its competing phases and elements may have used one too. Put on one zero, their energies agreed within 0.13 meV per atom in nine of ten, but about one magnetic run in fifty ended in another state."}, "notes": ["A learned potential took the relaxation's first steps, and DFT finished it. No distortion of lower symmetry was looked for, except any that an order of spins or orbitals brings, so the crystal may be unstable against one.", "The values with spin–orbit coupling rest on a further run, with no atom moved. All the others leave it out.", "The hull is built from a list of measured and predicted phases of these elements, in the same method. Most of those were relaxed by a learned potential and then loosely by DFT, which in a few left the potential's cell as it was.", "In our tests the cohesive energies of 22 transition metals missed by 0.4 eV per atom on average, and a compound carries its elements' errors in proportion.", "The states at the Fermi level are averaged over about 0.1 eV.", "A label such as Ag1 counts that element's sites, in the structure's order.", "The formation energy is relative to fcc Ag and fcc Au.", "The relaxed crystal is itself among the listed phases, one from the Materials Project."], "caution": "Some of these results are doubtful; see the notes after them.", "values": {"formation_energy_eV_per_atom": -0.059, "energy_above_hull_meV_per_atom": 0, "cohesive_energy_eV_per_atom": 3.07, "band_gap_eV": 0.0, "states_at_fermi_level_per_eV_per_atom": 0.25, "unenhanced_sommerfeld_coefficient_mJ_per_K2_per_mol_of_atoms": 0.59, "density_g_per_cm3": 12.47, "volume_Å3_per_atom": 17.33, "magnetic_order": "none", "formation_energy_with_spin_orbit_eV_per_atom": -0.056, "band_gap_with_spin_orbit_eV": 0.0, "states_at_fermi_level_with_spin_orbit_per_eV_per_atom": 0.25, "dimensions_of_bonding": 3, "is_polar": false, "nearest_neighbours_Å": {"Ag–Ag": 2.9, "Ag–Au": 2.9}, "neighbours": {"Ag1": "4 Au at 2.90 Å and 8 Ag at 2.91 Å [cuboctahedron]", "Ag2": "8 Ag (4 at 2.90 and 4 at 2.91 Å) and 4 Au at 2.91 Å [cuboctahedron]", "Au": "12 Ag (4 at 2.90 and 8 at 2.91 Å) [cuboctahedron]"}, "lowest_mixture_of_other_formulas": [{"formula": "Ag8Au3", "space_group": "C2/m", "share_of_atoms": 0.688, "formation_energy_eV_per_atom": -0.059, "structure_is_from": "Alexandria"}, {"formula": "Ag4Au", "space_group": "I4/m", "share_of_atoms": 0.312, "formation_energy_eV_per_atom": -0.046, "structure_is_from": "Alexandria"}], "energy_above_that_mixture_meV_per_atom": -4}, "structure": {"cell": {"a": 4.107, "c": 8.222}, "sites": [["Ag", "2a", 0, 0, 0], ["Ag", "4d", 0, 0.5, 0.25], ["Au", "2b", 0, 0, 0.5]], "relaxed_in": "r²SCAN", "before_relaxation": {"source": "a calculated one from the Alexandria database", "space_group": "I4/mmm", "cell": {"a": 4.165, "c": 8.261}, "sites": [["Ag", "2a", 0, 0, 0], ["Ag", "4d", 0, 0.5, 0.25], ["Au", "2b", 0, 0, 0.5]]}}, "notes_on_the_results": {"notes": ["Another structure of this formula, one from the Materials Project in space group Pm-3m, lies 1 meV per atom below the crystal, which counts as a tie, and has nearly the same volume.", "No lower state came from starting with parallel spins."]}, "run_times": {"relaxation_and_ground_state": ["The learned potential PET-MAD, first guess at the structure, which DFT may not use (4 atoms): 11 s on 4 vCPUs (AMD EPYC).", "r²SCAN single point, 4 runs (4 atoms): from 4 s (432 k-points, light settings) to 6 s (432 k-points, spin-polarised, light settings) on 4 vCPUs (AMD EPYC), summing to 20 s.", "r²SCAN relaxation (4 atoms, 600 k-points, 5 steps): 6 s on 4 vCPUs (AMD EPYC).", "r²SCAN relaxation (4 atoms, 3,200 k-points, 6 steps): 10 s on 16 vCPUs (AMD EPYC).", "r²SCAN single point with band energies (4 atoms, 600 k-points, bands at 278 k-points): 9 s on 4 vCPUs (AMD EPYC).", "r²SCAN single point with density of states (4 atoms, 2,025 k-points): 8 s on 4 vCPUs (AMD EPYC).", "r²SCAN+SOC single point with density of states (4 atoms, 2,025 k-points): 13 s on 16 vCPUs (AMD EPYC).", "Together these used 9.7 vCPU-minutes."]}}